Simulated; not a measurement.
{"formula": "Ca2GeS4", "space_group": "Pnma", "property": "Seebeck coefficient against doping and temperature", "of": {"carriers": "holes"}, "method": {"name": "Boltzmann equation at a constant relaxation time, on HSE06's bands with spin–orbit coupling, as our own script fitted them to its levels and r²SCAN's", "program": "The DFT code and BoltzTraP2 26.3.1", "known_error": "In our only tests with gaps over 1 eV in r²SCAN, on three oxides and TiCoSb, whose gaps reach 2.2 eV, it fell short of all 14 measured coefficients, typically by a third. Our checks add no k-points between the lines that a note describes, so a value can occasionally be off by several times what they show, above all where many bands cross near an edge, as in a supercell."}, "notes": ["Each mass is that of one parabolic band with as many holes and the same conductivity or Seebeck coefficient.", "The values without an axis are for grains of all orientations side by side.", "While one sign of carrier conducts, the coefficient depends on how the relaxation time changes with energy, and not on its length. The second set of values has scattering in proportion to the density of states, which in doped crystals missed measurements by more, nearly always falling short, and sometimes had the wrong sign.", "The highest power factor is sought among the dopings of 10¹⁷ to 10²¹ per cm³ that give the coefficient the carriers' own sign, and leave the Fermi level within 0.5 eV of the gap.", "Doping only moves the Fermi level in the static crystal's bands, which is crude at 10²¹ per cm³. Phonon drag and polarons are left out, and whether the crystal can be so doped or so heated isn't calculated.", "The remaining notes are on the crystal's structure and ground state.", "The gap in r²SCAN+rVV10 is typically 20 to 30% too narrow, by our tests."], "caution": "The crystal's structure or ground state is in some doubt; see the notes after the results.", "values": {"net_doping_per_cm3": [1e+18, 1e+19, 1e+20, 1e+21], "seebeck_coefficient_microvolt_per_K": {"300 K": [627, 431, 252, 94], "600 K": [729, 531, 334, 146], "900 K": [772, 574, 376, 182]}, "seebeck_coefficient_with_scattering_by_density_of_states_microvolt_per_K": {"300 K": [491, 296, 128, 59], "600 K": [636, 438, 248, 92], "900 K": [704, 506, 310, 127]}, "seebeck_coefficient_by_axis_microvolt_per_K": {"a": {"300 K": [590, 394, 218, null], "600 K": [713, 515, 320, null], "900 K": [null, null, null, null]}, "b": {"300 K": [654, 458, 275, 102], "600 K": [738, 540, 342, 146], "900 K": [770, 571, 373, 174]}, "c": {"300 K": [624, 427, 242, 84], "600 K": [725, 527, 331, 148], "900 K": [784, 586, 389, 200]}}, "conductivity_over_relaxation_time_1e18_per_ohm_m_s": {"300 K": [0.016, 0.16, 1.5, 12], "600 K": [0.012, 0.12, 1.1, 9.8], "900 K": [0.0086, 0.086, 0.84, 7.4]}, "conductivity_over_relaxation_time_by_axis_1e18_per_ohm_m_s": {"a": {"300 K": [0.016, 0.16, 1.4, 8.7], "600 K": [0.0093, 0.093, 0.89, null], "900 K": [null, null, null, null]}, "b": {"300 K": [0.023, 0.23, 2.3, 22], "600 K": [0.02, 0.2, 1.9, 17], "900 K": [0.015, 0.15, 1.4, 13]}, "c": {"300 K": [0.0088, 0.087, 0.83, 6.1], "600 K": [0.006, 0.06, 0.59, 4.9], "900 K": [0.0045, 0.045, 0.44, 3.9]}}, "fermi_level_below_the_valence_band_top_eV": {"300 K": [-0.11, -0.05, 0.02, 0.11], "600 K": [-0.3, -0.18, -0.06, 0.08], "900 K": [-0.52, -0.34, -0.16, 0.03]}, "conductivity_mass_in_electron_masses": {"300 K": [1.8, 1.8, 1.9, 2.3], "600 K": [2.4, 2.4, 2.5, 2.9], "900 K": [3.3, 3.3, 3.3, 3.8]}, "seebeck_mass_in_electron_masses": {"300 K": [2.8, 2.9, 3.2, 3.3], "600 K": [3.1, 3.1, 3.1, 2.9], "900 K": [2.9, 2.9, 2.9, 2.7]}, "highest_power_factor_over_relaxation_time_1e10_W_per_m_K2_s": {"300 K": 14, "600 K": 22, "900 K": 25}, "doping_at_that_power_factor_per_cm3": {"300 K": 4e+20, "600 K": 7e+20, "900 K": 9e+20}, "seebeck_coefficient_at_that_power_factor_microvolt_per_K": {"300 K": 152, "600 K": 180, "900 K": 188}, "gap_of_these_bands_eV": 3.68}, "structure": {"cell": {"a": 13.603, "b": 8.171, "c": 6.305}, "sites": [["Ca", "4a", 0, 0, 0], ["Ca", "4c", 0.2268, 0.25, 0.4825], ["Ge", "4c", 0.4069, 0.25, 0.9074], ["S", "4c", 0.0582, 0.25, 0.7296], ["S", "4c", 0.4076, 0.25, 0.2554], ["S", "8d", 0.169, 0.5368, 0.2601]], "relaxed_in": "r²SCAN+rVV10", "starting_structure": "a calculated one from the Materials Project"}, "ground_state": {"method": "r²SCAN+rVV10", "program": "dft", "energy_above_hull_meV_per_atom": 0, "magnetic_order": "none"}, "notes_on_the_results": {"notes": ["The bands are r²SCAN's, corrected by a fit to HSE06's own levels at 35 k-points. Near the edges the fit misses a point that is left out of it by about 2 meV, on average.", "The bands have a gap of 3.68 eV, against a gap of 2.98 eV in r²SCAN with spin–orbit coupling.", "The sums count the calculated bands' states within 1.2 eV of the band edges, with BoltzTraP2's limit on the Fermi function's argument (fd._FD_XMAX) set to 60. For the second set, our script finds the mean squared velocity at each energy in bins of 0.005 meV, on up to eight randomly shifted k-meshes.", "BoltzTraP2 interpolated the bands from 440 k-points that symmetry leaves distinct, and misses further points near the edges by about 1 meV. The crystal's lattice planes lie up to 13.6 Å apart, so each k-point near a band edge was put on a line of 16 across the zone, at right angles to those planes. As a check, the sums were repeated with lines of half as many, and with a Fourier series that is smoother from one line to the next, each time with other random shifts. That changes the given tables of Seebeck coefficients and conductivities by 5% or less, with a coefficient's size taken as at least 86 μV/K and at most 500. Any that it changes by over 5%, or doesn't give, is null, as is an axis's coefficient wherever its conductivity is. So is any mass or power factor that rests on one, or itself changes by over 10%, or whose best doping isn't settled.", "The remaining notes are on the crystal's structure and ground state.", "Learned potentials relaxed some other structures of this formula and put them higher, and DFT didn't calculate them, so one may still be lower."]}, "run_times": {"this_property": ["r²SCAN single point (28 atoms, 18 k-points): 13 s on 4 vCPUs (AMD EPYC).", "r²SCAN single point (28 atoms, 60 k-points): 9 s on 16 vCPUs (AMD EPYC).", "r²SCAN single point with band energies, 3 runs (28 atoms, 18 k-points): from 13 s (bands at 24 k-points) to 29 s (bands at 81 k-points) on 16 vCPUs (AMD EPYC), summing to 68 s.", "r²SCAN+SOC single point with band energies, 7 runs (28 atoms, 18 k-points): from 22 s (bands at 5 k-points) to 82 s (bands at 37 k-points) on 16 vCPUs (AMD EPYC), summing to 6.1 min.", "Gaussian-process model of a hybrid's correction to the bands, 3 runs: 1 to 2 s each on 4 vCPUs (AMD EPYC), summing to 5 s.", "HSE06+SOC single point with band energies, 5 runs (28 atoms, 8 k-points, bands at 6 k-points, light settings): 1.8 to 2.4 min each on 32 vCPUs (AMD EPYC), summing to 11 min.", "r²SCAN+SOC single point with band energies, 5 runs (28 atoms, 18 k-points): from 86 s to 5.3 min (both of those: bands at 65 k-points) on 16 vCPUs (Intel Xeon), summing to 16 min.", "BoltzTraP2, band interpolation and Boltzmann transport, 3 runs (28 atoms, 26 bands): from 19 s (440 irreducible k-points) to 21 s (245 irreducible k-points) on 4 vCPUs (AMD EPYC), summing to 61 s.", "Together these used 12 vCPU-hours."]}}